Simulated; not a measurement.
{"formula": "LiLa3B2O8", "space_group": "P-3m1", "property": "electric field gradients and quadrupole couplings", "method": {"name": "r²SCAN", "program": "dft", "known_error": "In our tests on 74 crystals, 83 quadrupole couplings of various elements lay typically 10% from the measured ones, and within 25% four times in five, though small ones can be far off."}, "notes": ["The gradients are for atoms at rest. Vzz is the tensor's principal value of largest size. A coupling is the size of eQVzz/h, for the isotope's tabulated quadrupole moment Q (Stone, IAEA, INDC(NDS)-0833, 2021). A site's number counts its element's sites in the structure's order.", "The remaining notes are on the crystal's structure and ground state.", "The gap in r²SCAN is typically 20 to 30% too narrow, by our tests."], "structure": {"cell": {"a": 5.194, "c": 6.61}, "sites": [["Li", "1a", 0, 0, 0], ["La", "1b", 0, 0, 0.5], ["La", "2d", "1/3", "2/3", 0.1574], ["B", "2d", "1/3", "2/3", 0.7172], ["O", "2d", "1/3", "2/3", 0.4984], ["O", "6i", 0.1794, 0.8206, 0.8027]], "relaxed_in": "r²SCAN", "starting_structure": "a calculated one from the Alexandria database"}, "values": {"sites": {"Li": {"Vzz_1e21_V_per_m2": -0.069, "asymmetry": 0.0, "isotope": "7Li", "quadrupole_coupling_size_MHz": 0.067, "highest_NQR_line_MHz": 0.033}, "La1": {"Vzz_1e21_V_per_m2": -22.3, "asymmetry": 0.0, "isotope": "139La", "quadrupole_coupling_size_MHz": 111, "highest_NQR_line_MHz": 23.8}, "La2": {"Vzz_1e21_V_per_m2": -5.35, "asymmetry": 0.0, "isotope": "139La", "quadrupole_coupling_size_MHz": 26.6, "highest_NQR_line_MHz": 5.71}, "B": {"Vzz_1e21_V_per_m2": -0.39, "asymmetry": 0.0, "Vzz_axis": "along c (towards a neighbouring O)", "isotope": "11B", "quadrupole_coupling_size_MHz": 0.387, "highest_NQR_line_MHz": 0.193}, "O1": {"Vzz_1e21_V_per_m2": 4.33, "asymmetry": 0.0, "isotope": "17O", "quadrupole_coupling_size_MHz": 2.68, "highest_NQR_line_MHz": 0.804}, "O2": {"Vzz_1e21_V_per_m2": 3.84, "asymmetry": 0.08, "isotope": "17O", "quadrupole_coupling_size_MHz": 2.38, "highest_NQR_line_MHz": 0.712}}}, "ground_state": {"method": "r²SCAN", "program": "dft", "energy_above_hull_meV_per_atom": 12, "magnetic_order": "none"}, "notes_on_the_results": {"notes": ["By Löwdin's projections, B's p orbital along the axis of Vzz holds 0.64 electrons, and the two across it 0.61 each on average. These counts move charge from anions to cations, so they compare only between sites with like neighbours, and to about 0.03 electron. In our tests an imbalance of under 0.2 electron followed the gradient poorly."]}, "run_times": {"this_property": ["r²SCAN single point with electric field gradients (14 atoms, 288 k-points): 21 s on 4 vCPUs (Intel Xeon).", "r²SCAN single point (14 atoms, 288 k-points): 23 s on 4 vCPUs (Intel Xeon).", "Together these used 2.9 vCPU-minutes."]}}